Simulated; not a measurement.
{"material": "amorphous Ge₂₄Sn₈Te₆₈", "family": "selector and phase-change alloys", "design": {"base": "Te", "second": "Ge", "second_percent": 24, "third": "Sn", "third_percent": 8, "fourth": null, "fourth_percent": 0}, "nominal_atomic_percent": {"Ge": 24.0, "Sn": 8.0, "Te": 68.0}, "method": "One cell of this glass, which learned potentials quenched from the melt and DFT then relaxed. One cell's values scatter about the glass's. The melts were cooled under a load, which was chosen to bring six trial glasses near their measured densities. So fast a quench leaves more disorder than a real glass has, and the composition may really crystallise or unmix. VASP then calculated the cells in r²SCAN+rVV10 at one k-point, without spin. A cell counts as relaxed if no force is over 0.15 eV/Å. A learned potential proposes how the ions follow a strain or a field, and directions in which it slides are pinned. That can leave one cell's modulus a fifth too high. The moduli are Voigt's averages, an upper bound. Neighbours are counted within 0.4 Å of the sum of their covalent radii but not across four-membered rings, and their means are over the atoms. The mean bond length averages each kind of bond's median. The formation energy is from the elements' crystals and molecules, whose runs had their own cutoff and k-meshes, with no correction. The electrons' responses are plain r²SCAN's. The spectrum is of independent electrons on a finer mesh, with the empty bands raised by HSE06's shift. Tauc's line is fitted where α is 100,000 to 400,000 per cm. The index is at 1550 nm, from that spectrum alone. The index leaves out the defects' absorption, below the Tauc gap or under 0.25 eV in r²SCAN. A nearly gapless cell's index can be a fifth from the others'.", "check_against_measurements": {"summary": "Against measurements on chalcogenide films and glasses, this method's mean error, and its root-mean-square error in a change, were: density 3% low and 4% (32 cases, and 1 with no value); Young's modulus 14% low and 20% (32 cases); index 7% high and 11% (18 cases); dielectric constant κ 4% high and 24% (8 cases, and 2 with no value); Tauc gap 22% low and 29% (27 cases). Over amorphous materials of all sorts, they were 1% high and 2% for 50 bond lengths, and 1% high and 13% for 53 coordination numbers. Between like materials the Tauc gap did no better than predicting no change. There were too few cases to judge dielectric constant κ. No formation energy or thermal conductivity was compared.", "properties": {"density": {"bar": "met", "least_change_taken_as_resolved": "10%"}, "Young's modulus": {"bar": "missed, with an error in a change of 20%, against a bar of 13% and 44% for predicting no change", "least_change_taken_as_resolved": "22%"}, "refractive index": {"bar": "missed, with an error in a change of 11%, against a bar of 3.5% and 22% for predicting no change", "least_change_taken_as_resolved": "13%"}, "mean bond length": {"bar": "missed, with an error in a change of 2.7% among films, against a bar of 2% and 22% for predicting no change", "least_change_taken_as_resolved": "4%"}, "mean coordination number": {"bar": "missed, with an error in a change of 13% (15% among films), against a bar of 10% and 69% for predicting no change", "least_change_taken_as_resolved": "17%"}}, "failed": {"Tauc gap, between like materials": "an error in a change of 29%, against a bar of 9% and 24% for predicting no change"}}, "atoms_in_the_cell": {"Ge": 24, "Sn": 8, "Te": 68}, "density_g_per_cm3": 5.564, "youngs_modulus_gpa": 22.707, "mean_coordination": 2.74, "mean_bond_length_angstrom": 2.757, "formation_energy_ev_per_atom": 0.021, "refractive_index": 4.836, "tauc_gap_ev": 0.383, "bulk_modulus_gpa": 16.943, "shear_modulus_gpa": 8.893, "hse06_gap_between_levels_at_gamma_ev": 0.573, "failures": ["It gave no response to a field. The electrons didn't reach self-consistency."], "structure_from_the_learned_potential": {"cubic_cell_side_angstrom": 14.886, "positions_angstrom": {"Ge": [[1.626, 8.038, 9.08], [1.931, 0.813, 13.305], [6.234, 4.591, 8.542], [8.558, 2.404, 2.485], [2.746, 12.277, 13.894], [4.617, 9.582, 3.75], [0.17, 10.768, 7.269], [13.596, 12.379, 4.245], [6.028, 6.703, 5.38], [9.734, 12.217, 4.401], [1.642, 7.316, 12.796], [4.286, 9.067, 0.011], [6.872, 9.673, 2.873], [13.464, 3.401, 8.14], [11.425, 10.778, 7.128], [0.36, 3.642, 14.425], [8.826, 11.321, 10.671], [2.064, 13.67, 5.214], [11.741, 12.617, 1.326], [13.225, 9.57, 0.342], [8.864, 4.284, 11.213], [11.753, 12.769, 12.325], [6.084, 12.44, 12.539], [14.819, 1.182, 6.198]], "Sn": [[8.098, 0.086, 12.91], [8.049, 9.772, 7.299], [5.3, 2.446, 14.805], [1.626, 4.265, 10.317], [14.021, 10.381, 10.915], [6.265, 13.15, 5.681], [11.926, 6.158, 4.058], [9.973, 3.314, 6.354]], "Te": [[12.345, 1.181, 7.105], [7.014, 4.794, 14.659], [6.141, 4.52, 11.57], [8.549, 1.206, 4.771], [10.971, 14.223, 14.337], [6.823, 8.621, 0.533], [10.622, 10.22, 1.425], [5.869, 1.294, 7.461], [7.281, 0.64, 1.052], [13.29, 12.65, 7.499], [8.137, 2.337, 8.821], [8.163, 6.778, 8.628], [14.266, 12.125, 1.34], [1.473, 2.579, 1.791], [7.622, 12.194, 2.854], [6.896, 4.295, 5.761], [5.602, 13.69, 8.668], [4.957, 7.211, 7.78], [3.326, 6.61, 14.639], [0.637, 3.74, 6.066], [0.079, 14.831, 3.875], [11.241, 10.087, 4.269], [14.225, 7.671, 3.544], [14.063, 7.161, 9.569], [3.97, 3.734, 2.472], [4.196, 14.285, 3.989], [2.918, 10.335, 1.903], [2.774, 13.939, 11.65], [10.019, 13.667, 10.462], [1.874, 10.677, 9.26], [14.783, 1.955, 9.96], [3.341, 7.14, 10.807], [6.486, 10.847, 9.532], [1.658, 14.669, 7.607], [4.108, 7.027, 3.659], [2.674, 3.349, 12.955], [11.69, 10.169, 12.96], [0.705, 9.655, 13.315], [3.402, 3.374, 5.433], [4.219, 10.392, 12.549], [2.296, 7.317, 6.702], [14.514, 5.739, 12.143], [9.34, 12.716, 6.903], [11.347, 4.316, 9.554], [4.982, 10.584, 6.142], [14.18, 13.229, 11.657], [7.135, 4.621, 2.549], [12.233, 3.352, 3.861], [13.624, 8.609, 6.922], [8.233, 10.962, 13.182], [14.299, 1.13, 13.913], [1.34, 11.123, 4.951], [11.21, 14.123, 3.405], [10.522, 9.686, 9.433], [12.165, 6.623, 14.765], [10.898, 6.51, 6.575], [10.944, 2.895, 1.471], [5.728, 1.729, 11.847], [12.213, 2.456, 11.565], [3.807, 3.022, 8.499], [5.181, 13.022, 0.131], [7.469, 7.779, 11.146], [8.164, 8.035, 4.464], [10.188, 6.778, 1.897], [14.522, 6.069, 1.266], [3.024, 0.306, 0.778], [9.678, 2.622, 13.124], [9.548, 6.574, 12.51]]}}, "structure_relaxed_by_dft": {"cubic_cell_side_angstrom": 15.027, "positions_angstrom": {"Ge": [[1.79, 8.139, 9.139], [1.854, 0.652, 13.513], [7.089, 4.139, 8.543], [8.778, 2.45, 2.139], [2.674, 12.144, 14.176], [4.702, 9.588, 3.821], [0.077, 10.883, 7.343], [13.675, 12.753, 4.331], [6.404, 6.757, 5.514], [9.774, 12.278, 4.537], [1.701, 7.36, 12.86], [4.349, 8.999, 0.083], [6.975, 9.695, 2.936], [13.167, 3.352, 8.414], [11.275, 11.539, 7.5], [0.601, 3.749, 14.545], [8.794, 11.515, 10.707], [1.93, 14.092, 5.227], [11.796, 12.616, 1.479], [13.134, 9.709, 0.245], [8.7, 4.401, 12.112], [11.863, 12.709, 12.51], [5.96, 12.49, 12.722], [14.66, 1.347, 6.343]], "Sn": [[8.348, 14.879, 13.11], [7.37, 9.977, 7.294], [5.29, 2.215, 14.654], [1.516, 4.313, 10.26], [14.073, 10.398, 10.936], [6.17, 13.487, 5.653], [12.381, 6.122, 4.205], [10.358, 3.334, 6.031]], "Te": [[12.161, 1.106, 7.255], [6.729, 4.767, 14.022], [5.462, 3.998, 11.058], [8.606, 1.447, 4.54], [11.085, 14.188, 14.5], [6.898, 8.607, 0.579], [10.805, 10.206, 1.729], [5.786, 1.606, 7.441], [7.375, 0.567, 0.923], [13.509, 12.935, 7.865], [9.067, 2.282, 8.804], [8.388, 6.646, 8.812], [14.393, 12.454, 1.602], [1.823, 2.748, 1.766], [7.711, 12.198, 2.882], [7.299, 4.347, 5.586], [5.404, 14.069, 8.529], [5.43, 7.524, 7.905], [3.308, 6.576, 14.77], [0.137, 3.967, 6.389], [14.938, 0.274, 3.941], [11.526, 10.379, 5.114], [14.646, 7.698, 3.829], [14.355, 7.169, 9.598], [4.532, 3.764, 2.041], [4.124, 14.811, 4.097], [2.931, 10.193, 2.002], [2.671, 13.795, 11.945], [10.224, 13.757, 10.625], [1.828, 10.776, 9.381], [14.763, 1.987, 10.129], [3.428, 7.187, 10.91], [6.362, 11.196, 9.74], [1.486, 0.027, 7.658], [4.381, 6.996, 3.901], [2.673, 3.088, 12.863], [11.645, 10.098, 12.922], [0.599, 9.619, 13.367], [2.634, 3.393, 5.17], [4.195, 10.364, 12.789], [2.668, 7.518, 6.79], [14.755, 5.721, 12.234], [9.159, 13.078, 6.966], [10.955, 3.944, 10.034], [4.745, 10.963, 6.072], [14.318, 13.158, 11.95], [7.413, 4.722, 1.809], [12.661, 3.333, 3.746], [13.667, 8.63, 6.969], [8.198, 11.01, 13.229], [14.375, 1.296, 14.227], [1.242, 11.515, 4.993], [11.106, 14.26, 3.41], [10.364, 9.864, 9.344], [12.519, 6.862, 0.065], [11.315, 6.407, 6.706], [11.282, 2.882, 1.341], [5.909, 1.373, 11.672], [12.398, 2.263, 12.013], [3.757, 3.5, 7.7], [5.135, 13.03, 0.257], [7.978, 8.004, 11.278], [8.434, 8.217, 4.541], [10.563, 6.899, 2.134], [14.9, 6.247, 1.412], [3.136, 0.253, 0.808], [9.874, 2.419, 13.535], [9.938, 6.743, 12.814]]}}, "run_times": ["melt and quench on a learned NEP in LAMMPS, and an anneal on PET-MAD-S 1.6, 6 runs (100 atoms): 1,312 to 1,496 s each on 4 vCPUs (AMD EPYC).", "r²SCAN+rVV10 relaxation in VASP, 6 runs (100 atoms): 696 to 3,464 s each on 16 vCPUs (AMD EPYC, Intel Xeon).", "r²SCAN response to a field in VASP, with no result, 3 runs: 91 to 8,518 s each on 16 vCPUs (AMD EPYC).", "r²SCAN+rVV10 elastic constants in VASP, 6 runs (100 atoms): 749 to 1,378 s each on 16 vCPUs (AMD EPYC, Intel Xeon).", "HSE06 levels in VASP, 4 runs (100 atoms): 212 to 261 s each on 16 vCPUs (AMD EPYC).", "r²SCAN optical spectrum in VASP, 4 runs (100 atoms): 432 to 802 s each on 16 vCPUs (AMD EPYC, Intel Xeon).", "r²SCAN response to a field in VASP (100 atoms): 3,619 s on 16 vCPUs (AMD EPYC).", "r²SCAN+rVV10 force constants in VASP (100 atoms): 664 s on 16 vCPUs (Intel Xeon)."]}